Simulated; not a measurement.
{"material": "Pt₃Zn on Si(001)", "family": "metallic compounds on silicon and germanium", "design": {"semiconductor": "Si", "face": "(001)", "contact": "Pt3Zn"}, "name": "Pt₃Zn on Si(001)", "semiconductor": "Si", "semiconductor_face": "(001)", "contact": "Pt3Zn", "contact_structure": "relaxed from COD 1522607", "contact_space_group": "Pm-3m", "spin": "none, so any magnetic order is left out", "terminating_element": null, "segregated_element": null, "method": "Periodic cells of alternating semiconductor and contact, each with two interfaces and its own orientation of the contact, which takes the strain. The learned potential PET-MAD chose each cell's endings and arrangement. Our DFT code then relaxed all but the semiconductor's middle in r²SCAN (PAW, 480 eV). A barrier joins r²SCAN's Fermi level to the bulk's HSE06 band edges through the electrostatic potential in that middle, with spin–orbit coupling in the valence edge. It and the interface energy are means of the cell's two interfaces. The interface energy is against the bulk semiconductor and the strained contact, whose strain energy is the learned potential's, at the chemical potentials given, which are in the middle of any range that is left free, and against the pure element for any added atoms. That with no reservoir has each cell at the potentials that favour it least, of those that the two crystals allow. A relaxation has settled once its forces are under 0.12 eV/Å and the next step promises under 0.03 eV, or once they are under 0.35 eV/Å and two steps have gained under 0.03 eV.", "check_against_measurements": {"summary": "This method failed its comparison with measurements on such contacts. Against published barriers of 12 compound contacts on Si and Ge, half of them sputtered nitrides and most with one reading, it was 0.30 eV off (root mean square). The difference between two contacts was 0.36 eV off, which is worse than the 0.26 eV of predicting none, and had the right sign in only 7 of 18 pairs that differ by 0.2 eV or more. Three of the nitrides, including the worst miss, had an amorphous layer at the interface, which the calculation lacks, but it fails without them too. SiGe and interface energies are unchecked. So these values are this method's, and aren't known to be a real contact's.", "properties": {}}, "notes": ["every interface is clean and at 0 K; the search lets the outer 3 to 4 Å of each crystal mix, which for a reactive metal can take up most or all of the contact, as that may be only 11 Å thick", "the search is short and can miss the lowest arrangement, and the barriers have no image lowering or band bending", "the k-mesh is shifted to leave out the zone's centre, so states at a band's very edge aren't sampled; a negative barrier means that the Fermi level lies in the band, and its size is rough", "VASP supplied the band edges' small steps from the k-mesh to the true extrema, and the spin–orbit shift"], "caution": "Some of these results are doubtful; see the notes after them.", "electron_barrier_eV": 0.65, "hole_barrier_eV": 0.47, "hse06_band_gap_eV": 1.12, "interface_energy_J_per_m2": -1.38, "interface_energy_with_no_reservoir_J_per_m2": -1.07, "values_are": "means over the cells", "cells_without_a_result": 0, "barrier_standard_error_eV": 0.08, "barrier_standard_error_is": "from the 0.14 eV by which such a contact's cells usually scatter", "chemical_potentials_against_the_elements_eV": {"Si": 0.0, "Pt": -0.24, "Zn": -0.73}, "cells": [{"contact_face": "(100)", "contact_strains_percent": [-1.3, -1.3], "area_angstrom2": 74.0, "formula": "Pt57Si100Zn15", "electron_barrier_eV": 0.64, "hole_barrier_eV": 0.48, "interface_energy_J_per_m2": -1.44, "k_mesh": [4, 4, 1], "largest_force_eV_per_angstrom": 0.074, "relaxation_settled": true, "thickest_mixed_layer_angstrom": 3.9, "contact_atoms": 72, "contact_atoms_over_3.6_angstrom_from_the_semiconductors": 30, "structure_from_the_learned_potential": {"lattice_angstrom": [[3.846, 7.693, 0.0], [-7.693, 3.846, 0.0], [-0.081, 4.436, 40.931]], "species": ["Zn", "Zn", "Zn", "Zn", "Zn", "Pt", "Pt", "Pt", "Pt", "Pt", "Si", "Si", "Si", "Si", "Pt", "Pt", "Pt", "Pt", "Pt", "Pt", "Si", "Pt", "Si", "Si", "Pt", "Si", "Si", "Pt", "Si", "Si", "Pt", "Pt", "Si", "Si", "Si", "Si", "Si", "Si", "Si", "Si", "Si", "Si", "Si", "Si", "Si", "Si", "Si", "Si", "Si", "Si", "Si", "Si", "Si", "Si", "Si", "Si", "Si", "Si", "Si", "Si", "Si", "Si", "Si", "Si", "Si", "Si", "Si", "Si", "Si", "Si", "Si", "Si", "Si", "Si", "Si", "Si", "Si", "Si", "Si", "Si", "Si", "Si", "Si", "Si", "Si", "Si", "Si", "Si", "Si", "Si", "Si", "Si", "Si", "Si", "Si", "Si", "Si", "Si", "Si", "Si", "Si", "Si", "Si", "Si", "Si", "Si", "Si", "Si", "Si", "Si", "Si", "Si", "Pt", "Si", "Pt", "Si", "Pt", "Pt", "Si", "Pt", "Si", "Pt", "Si", "Pt", "Pt", "Si", "Pt", "Pt", "Pt", "Si", "Si", "Si", "Pt", "Pt", "Pt", "Pt", "Pt", "Zn", "Zn", "Zn", "Zn", "Zn", "Pt", "Pt", "Pt", "Pt", "Pt", "Pt", "Pt", "Pt", "Pt", "Pt", "Zn", "Zn", "Zn", "Zn", "Zn", "Pt", "Pt", "Pt", "Pt", "Pt", "Pt", "Pt", "Pt", "Pt", "Pt", "Pt", "Pt", "Pt", "Pt", "Pt"], "cartesian_positions_angstrom": [[-3.08, 2.313, -17.041], [-0.089, 4.657, -17.018], [-2.438, 7.56, -16.945], [3.045, 7.167, -16.916], [-5.429, 5.353, -16.744], [0.357, 7.346, -16.758], [-5.139, 8.409, -16.688], [-2.738, 4.917, -16.672], [-0.311, 2.049, -16.544], [-1.996, 10.194, -16.576], [1.324, 5.908, -15.191], [-0.765, 8.694, -15.212], [-1.52, 3.54, -15.126], [-3.47, 9.042, -14.902], [-4.188, 6.668, -14.848], [-4.14, 3.6, -14.546], [-2.254, 1.318, -14.576], [-3.673, 11.346, -14.495], [-0.402, 5.1, -13.701], [0.695, 2.561, -13.721], [-2.751, 5.337, -13.536], [-2.021, 7.746, -13.338], [-5.86, 4.467, -12.975], [-5.299, 7.828, -13.012], [2.01, 6.355, -12.974], [-0.328, 9.328, -12.897], [-0.769, 3.325, -11.879], [-3.81, 3.83, -11.796], [-3.913, 11.354, -11.676], [-3.575, 7.631, -11.425], [1.476, 8.764, -11.543], [-1.519, 5.607, -11.234], [0.631, 6.487, -10.995], [-0.13, 1.805, -10.222], [-3.96, 5.627, -10.223], [-3.696, 9.583, -10.154], [-3.798, 2.246, -10.019], [1.936, 5.832, -9.023], [-2.009, 5.718, -8.896], [-5.861, 5.733, -8.881], [-1.907, 1.947, -8.696], [-1.868, 9.597, -8.763], [1.88, 3.889, -7.603], [-1.904, 7.631, -7.505], [-1.881, 3.902, -7.426], [1.911, 7.64, -7.483], [-5.774, 3.853, -7.454], [-0.006, 7.674, -6.116], [-3.836, 3.859, -6.109], [-3.87, 7.694, -6.177], [-7.706, 3.839, -6.113], [0.042, 3.86, -6.115], [0.0, 9.616, -4.76], [-3.846, 5.77, -4.76], [-3.846, 9.616, -4.76], [0.0, 1.923, -4.76], [0.0, 5.77, -4.76], [1.923, 5.77, -3.4], [-1.923, 1.923, -3.4], [-1.923, 5.77, -3.4], [-1.923, 9.616, -3.4], [-5.77, 5.77, -3.4], [1.923, 7.693, -2.04], [-1.923, 3.846, -2.04], [-1.923, 7.693, -2.04], [-5.77, 3.846, -2.04], [-5.77, 7.693, -2.04], [-3.846, 7.693, -0.68], [-7.693, 3.846, -0.68], [0.0, 3.846, -0.68], [0.0, 7.693, -0.68], [-3.846, 3.846, -0.68], [-3.846, 9.616, 0.68], [0.0, 1.923, 0.68], [0.0, 5.77, 0.68], [0.0, 9.616, 0.68], [-3.846, 5.77, 0.68], [-1.923, 5.77, 2.04], [-1.923, 9.616, 2.04], [-5.77, 5.77, 2.04], [1.923, 5.77, 2.04], [-1.923, 1.923, 2.04], [-1.923, 7.693, 3.4], [-5.77, 3.846, 3.4], [-5.77, 7.693, 3.4], [1.923, 7.693, 3.4], [-1.923, 3.846, 3.4], [0.0, 3.846, 4.76], [0.0, 7.693, 4.76], [-3.846, 3.846, 4.76], [-3.846, 7.693, 4.76], [-3.846, 11.539, 4.76], [-0.022, 5.766, 6.114], [-0.005, 9.629, 6.137], [-3.816, 5.77, 6.117], [-3.813, 9.61, 6.145], [-0.034, 1.917, 6.116], [-5.769, 5.75, 7.403], [1.912, 5.739, 7.434], [-1.917, 5.795, 7.537], [-1.95, 1.925, 7.522], [-1.887, 9.606, 7.568], [-5.727, 7.643, 8.744], [1.78, 7.623, 8.806], [-5.906, 3.907, 8.827], [-1.867, 3.867, 8.881], [-1.846, 7.691, 8.976], [-0.169, 0.164, 10.121], [-3.865, 7.69, 10.16], [0.115, 3.778, 10.19], [0.072, 7.438, 10.444], [-4.816, 4.118, 10.903], [-2.504, 3.788, 11.12], [-4.479, 9.609, 11.328], [-0.498, 1.915, 11.65], [-2.922, 1.514, 11.788], [0.854, 5.429, 11.854], [-3.964, 6.098, 11.862], [-1.516, 6.031, 12.129], [-6.682, 3.402, 12.305], [1.565, 3.082, 12.226], [-4.147, 3.552, 13.385], [2.752, 8.115, 13.63], [-4.672, 9.608, 13.814], [0.26, 8.324, 13.932], [-2.013, 9.547, 13.908], [-1.146, 4.178, 13.65], [-2.397, 7.201, 13.98], [0.701, 2.043, 14.194], [-4.52, 5.795, 14.397], [0.906, 4.919, 14.552], [-2.516, 2.625, 14.834], [-0.413, 6.327, 15.946], [-1.288, 1.013, 16.003], [-3.7, 4.223, 16.091], [-2.879, 9.415, 16.066], [-5.66, 7.27, 16.068], [-6.336, 4.43, 16.296], [2.253, 6.097, 16.374], [-0.304, 9.003, 16.412], [-3.067, 6.795, 16.437], [-0.813, 3.743, 16.378], [0.263, 2.178, 18.151], [-2.036, 5.234, 18.21], [-4.351, 8.334, 18.264], [1.024, 7.558, 18.141], [-5.162, 2.95, 18.162], [-2.464, 2.559, 18.12], [-4.757, 5.658, 18.23], [0.672, 4.878, 18.152], [-1.669, 7.925, 18.272], [-3.969, 11.029, 18.169], [-0.902, 3.697, 20.132], [-3.221, 6.779, 20.188], [2.192, 6.032, 20.184], [-0.117, 9.088, 20.152], [-6.32, 4.493, 20.182], [-1.295, 1.002, 20.139], [-3.633, 4.069, 20.143], [-5.962, 7.208, 20.18], [-0.436, 6.377, 20.171], [-2.831, 9.516, 20.2], [0.234, 2.19, 22.137], [-2.03, 5.238, 22.067], [-4.385, 8.308, 22.16], [1.044, 7.554, 22.198], [-5.154, 2.931, 22.165], [-2.446, 2.569, 22.066], [-4.778, 5.624, 22.117], [0.678, 4.883, 22.263], [-1.654, 7.916, 22.101], [-4.025, 11.009, 22.208]]}, "structure_relaxed_in_r2scan": {"lattice_angstrom": [[3.846, 7.693, 0.0], [-7.693, 3.846, 0.0], [-0.061, 4.44, 40.853]], "species": ["Zn", "Zn", "Zn", "Zn", "Zn", "Pt", "Pt", "Pt", "Pt", "Pt", "Si", "Si", "Si", "Si", "Pt", "Pt", "Pt", "Pt", "Pt", "Pt", "Si", "Pt", "Si", "Si", "Pt", "Si", "Si", "Pt", "Si", "Si", "Pt", "Pt", "Si", "Si", "Si", "Si", "Si", "Si", "Si", "Si", "Si", "Si", "Si", "Si", "Si", "Si", "Si", "Si", "Si", "Si", "Si", "Si", "Si", "Si", "Si", "Si", "Si", "Si", "Si", "Si", "Si", "Si", "Si", "Si", "Si", "Si", "Si", "Si", "Si", "Si", "Si", "Si", "Si", "Si", "Si", "Si", "Si", "Si", "Si", "Si", "Si", "Si", "Si", "Si", "Si", "Si", "Si", "Si", "Si", "Si", "Si", "Si", "Si", "Si", "Si", "Si", "Si", "Si", "Si", "Si", "Si", "Si", "Si", "Si", "Si", "Si", "Si", "Si", "Si", "Si", "Si", "Si", "Pt", "Si", "Pt", "Si", "Pt", "Pt", "Si", "Pt", "Si", "Pt", "Si", "Pt", "Pt", "Si", "Pt", "Pt", "Pt", "Si", "Si", "Si", "Pt", "Pt", "Pt", "Pt", "Pt", "Zn", "Zn", "Zn", "Zn", "Zn", "Pt", "Pt", "Pt", "Pt", "Pt", "Pt", "Pt", "Pt", "Pt", "Pt", "Zn", "Zn", "Zn", "Zn", "Zn", "Pt", "Pt", "Pt", "Pt", "Pt", "Pt", "Pt", "Pt", "Pt", "Pt", "Pt", "Pt", "Pt", "Pt", "Pt"], "cartesian_positions_angstrom": [[-3.098, 2.343, -16.982], [-0.095, 4.678, -16.946], [-2.424, 7.588, -16.916], [2.999, 7.135, -16.978], [-5.455, 5.371, -16.683], [0.309, 7.399, -16.595], [-5.165, 8.374, -16.654], [-2.733, 4.93, -16.626], [-0.38, 2.041, -16.467], [-2.041, 10.245, -16.53], [1.441, 5.96, -15.144], [-0.799, 8.818, -15.073], [-1.561, 3.523, -15.052], [-3.461, 9.05, -14.896], [-4.112, 6.713, -14.828], [-4.151, 3.634, -14.543], [-2.325, 1.381, -14.348], [-3.854, 11.344, -14.545], [-0.447, 5.175, -13.789], [0.738, 2.654, -13.813], [-2.785, 5.369, -13.455], [-2.031, 7.826, -13.264], [-5.956, 4.484, -13.118], [-5.221, 7.829, -12.969], [1.974, 6.314, -12.869], [-0.325, 9.333, -12.667], [-0.496, 3.477, -11.925], [-3.99, 3.947, -11.812], [-3.885, 11.348, -11.704], [-3.553, 7.638, -11.316], [1.495, 8.614, -11.341], [-1.527, 5.607, -11.249], [0.628, 6.4, -10.866], [-0.092, 1.836, -10.303], [-3.97, 5.655, -10.146], [-3.693, 9.617, -10.12], [-3.877, 2.293, -10.087], [1.952, 5.804, -8.956], [-1.999, 5.722, -8.889], [-5.89, 5.722, -8.85], [-1.931, 1.905, -8.822], [-1.863, 9.606, -8.742], [1.889, 3.866, -7.568], [-1.897, 7.629, -7.497], [-1.874, 3.862, -7.486], [1.912, 7.663, -7.488], [-5.775, 3.85, -7.429], [0.003, 7.678, -6.115], [-3.817, 3.856, -6.122], [-3.86, 7.686, -6.166], [-7.714, 3.842, -6.107], [0.025, 3.851, -6.12], [0.0, 9.616, -4.76], [-3.846, 5.77, -4.76], [-3.846, 9.616, -4.76], [0.0, 1.923, -4.76], [0.0, 5.77, -4.76], [1.923, 5.77, -3.4], [-1.923, 1.923, -3.4], [-1.923, 5.77, -3.4], [-1.923, 9.616, -3.4], [-5.77, 5.77, -3.4], [1.923, 7.693, -2.04], [-1.923, 3.846, -2.04], [-1.923, 7.693, -2.04], [-5.77, 3.846, -2.04], [-5.77, 7.693, -2.04], [-3.846, 7.693, -0.68], [-7.693, 3.846, -0.68], [0.0, 3.846, -0.68], [0.0, 7.693, -0.68], [-3.846, 3.846, -0.68], [-3.846, 9.616, 0.68], [0.0, 1.923, 0.68], [0.0, 5.77, 0.68], [0.0, 9.616, 0.68], [-3.846, 5.77, 0.68], [-1.923, 5.77, 2.04], [-1.923, 9.616, 2.04], [-5.77, 5.77, 2.04], [1.923, 5.77, 2.04], [-1.923, 1.923, 2.04], [-1.923, 7.693, 3.4], [-5.77, 3.846, 3.4], [-5.77, 7.693, 3.4], [1.923, 7.693, 3.4], [-1.923, 3.846, 3.4], [0.0, 3.846, 4.76], [0.0, 7.693, 4.76], [-3.846, 3.846, 4.76], [-3.846, 7.693, 4.76], [-3.846, 11.539, 4.76], [-0.024, 5.765, 6.115], [0.002, 9.626, 6.136], [-3.801, 5.767, 6.107], [-3.804, 9.61, 6.139], [-0.032, 1.915, 6.113], [-5.756, 5.732, 7.379], [1.92, 5.729, 7.421], [-1.915, 5.787, 7.546], [-1.945, 1.921, 7.527], [-1.883, 9.586, 7.56], [-5.692, 7.624, 8.709], [1.778, 7.612, 8.798], [-5.891, 3.889, 8.808], [-1.823, 3.855, 8.89], [-1.84, 7.678, 8.988], [-0.158, 0.134, 10.094], [-3.862, 7.691, 10.144], [0.167, 3.734, 10.148], [0.079, 7.425, 10.423], [-4.839, 4.099, 10.889], [-2.539, 3.761, 11.122], [-4.529, 9.58, 11.326], [-0.515, 1.881, 11.627], [-2.948, 1.479, 11.805], [0.802, 5.402, 11.843], [-3.977, 6.079, 11.834], [-1.568, 5.969, 12.17], [-6.688, 3.343, 12.261], [1.544, 3.04, 12.226], [-4.178, 3.572, 13.385], [2.781, 8.106, 13.65], [-4.696, 9.603, 13.806], [0.23, 8.343, 13.974], [-2.028, 9.535, 13.917], [-1.127, 4.116, 13.622], [-2.427, 7.196, 13.991], [0.722, 2.014, 14.184], [-4.519, 5.815, 14.421], [0.824, 5.059, 14.529], [-2.531, 2.627, 14.805], [-0.434, 6.411, 15.976], [-1.277, 1.058, 16.004], [-3.678, 4.218, 16.08], [-2.865, 9.421, 16.075], [-5.688, 7.375, 15.985], [-6.328, 4.398, 16.287], [2.251, 6.142, 16.393], [-0.274, 9.059, 16.47], [-3.094, 6.823, 16.455], [-0.837, 3.799, 16.373], [0.281, 2.208, 18.113], [-2.042, 5.269, 18.203], [-4.354, 8.371, 18.255], [1.028, 7.588, 18.178], [-5.155, 2.984, 18.184], [-2.448, 2.586, 18.156], [-4.758, 5.695, 18.155], [0.663, 4.903, 18.147], [-1.668, 7.951, 18.274], [-3.969, 11.06, 18.175], [-0.892, 3.723, 20.127], [-3.242, 6.811, 20.171], [2.182, 6.058, 20.173], [-0.11, 9.121, 20.158], [-6.302, 4.518, 20.175], [-1.268, 1.038, 20.138], [-3.636, 4.124, 20.134], [-5.946, 7.203, 20.159], [-0.465, 6.399, 20.157], [-2.83, 9.543, 20.19], [0.245, 2.213, 22.115], [-2.037, 5.287, 22.057], [-4.386, 8.339, 22.13], [1.039, 7.583, 22.167], [-5.145, 2.957, 22.147], [-2.458, 2.614, 22.067], [-4.762, 5.648, 22.137], [0.683, 4.92, 22.223], [-1.647, 7.948, 22.078], [-4.027, 11.033, 22.192]]}}, {"contact_face": "(110)", "contact_strains_percent": [-1.3, -6.9], "area_angstrom2": 59.2, "formula": "Pt43Si78Zn12", "electron_barrier_eV": 0.68, "hole_barrier_eV": 0.44, "interface_energy_J_per_m2": -1.64, "rough_electron_barriers_at_the_semiconductors_upper_and_lower_faces_from_the_field_in_its_middle_eV": [0.63, 0.74], "k_mesh": [6, 4, 1], "largest_force_eV_per_angstrom": 0.069, "relaxation_settled": true, "thickest_mixed_layer_angstrom": 4.9, "contact_atoms": 55, "contact_atoms_over_3.6_angstrom_from_the_semiconductors": 18, "structure_from_the_learned_potential": {"lattice_angstrom": [[3.846, 3.846, 0.0], [-7.693, 7.693, 0.0], [-1.739, 4.505, 39.318]], "species": ["Pt", "Pt", "Pt", "Pt", "Pt", "Pt", "Zn", "Si", "Si", "Zn", "Zn", "Pt", "Si", "Pt", "Pt", "Pt", "Pt", "Pt", "Si", "Si", "Si", "Si", "Si", "Pt", "Pt", "Si", "Pt", "Si", "Si", "Si", "Si", "Si", "Si", "Si", "Si", "Si", "Si", "Si", "Si", "Si", "Si", "Si", "Si", "Si", "Si", "Si", "Si", "Si", "Si", "Si", "Si", "Si", "Si", "Si", "Si", "Si", "Si", "Si", "Si", "Si", "Si", "Si", "Si", "Si", "Si", "Si", "Si", "Si", "Si", "Si", "Si", "Si", "Si", "Si", "Si", "Si", "Si", "Si", "Si", "Si", "Si", "Si", "Si", "Si", "Si", "Si", "Si", "Si", "Si", "Si", "Si", "Pt", "Pt", "Pt", "Pt", "Pt", "Pt", "Si", "Pt", "Si", "Si", "Si", "Si", "Pt", "Pt", "Pt", "Zn", "Zn", "Zn", "Pt", "Pt", "Pt", "Pt", "Pt", "Pt", "Zn", "Zn", "Zn", "Pt", "Pt", "Pt", "Pt", "Pt", "Pt", "Pt", "Pt", "Pt", "Zn", "Zn", "Zn", "Pt", "Pt", "Pt"], "cartesian_positions_angstrom": [[-7.356, 7.658, -17.346], [0.054, 4.282, -17.134], [-5.37, 9.547, -17.32], [-4.488, 4.781, -17.133], [-2.601, 6.768, -17.11], [-1.907, 2.353, -17.001], [-5.175, 7.237, -16.099], [2.204, 3.95, -16.07], [-0.286, 6.503, -16.051], [-2.104, 4.561, -15.764], [0.315, 2.006, -15.712], [-3.115, 9.212, -15.54], [-2.924, 6.983, -14.732], [-4.291, 4.968, -14.308], [-1.866, 2.156, -14.172], [2.324, 2.522, -14.151], [-0.879, 6.173, -13.741], [-4.997, 7.554, -13.48], [-2.93, 9.747, -13.225], [-2.242, 4.301, -13.076], [0.238, 2.192, -13.021], [1.925, 4.257, -12.586], [-1.322, 8.105, -12.192], [-7.435, 7.801, -11.816], [-0.163, 4.166, -11.625], [-3.674, 7.829, -11.577], [-2.198, 5.963, -11.172], [0.057, 2.077, -10.356], [-3.806, 9.782, -10.259], [-3.987, 4.739, -10.231], [0.049, 6.144, -10.008], [1.947, 1.957, -8.927], [-1.914, 9.519, -8.873], [-1.799, 1.946, -8.87], [-1.885, 5.787, -8.751], [-5.735, 7.684, -7.576], [1.944, 3.85, -7.52], [-1.902, 3.828, -7.47], [-2.003, 7.695, -7.409], [0.029, -0.007, -6.162], [0.028, 3.857, -6.123], [-0.01, 7.686, -6.125], [-3.905, 7.697, -6.091], [0.0, 1.923, -4.76], [0.0, 5.77, -4.76], [-3.846, 5.77, -4.76], [-3.846, 9.616, -4.76], [-5.77, 5.77, -3.4], [1.923, 1.923, -3.4], [-1.923, 1.923, -3.4], [-1.923, 5.77, -3.4], [-5.77, 7.693, -2.04], [1.923, 3.846, -2.04], [-1.923, 3.846, -2.04], [-1.923, 7.693, -2.04], [0.0, 7.693, -0.68], [-3.846, 7.693, -0.68], [0.0, 0.0, -0.68], [0.0, 3.846, -0.68], [-3.846, 5.77, 0.68], [-3.846, 9.616, 0.68], [0.0, 1.923, 0.68], [0.0, 5.77, 0.68], [-1.923, 1.923, 2.04], [-1.923, 5.77, 2.04], [-1.923, 9.616, 2.04], [-5.77, 9.616, 2.04], [-1.923, 3.846, 3.4], [-1.923, 7.693, 3.4], [-5.77, 7.693, 3.4], [1.923, 3.846, 3.4], [0.0, 0.0, 4.76], [0.0, 3.846, 4.76], [-3.846, 3.846, 4.76], [-3.846, 7.693, 4.76], [0.009, 1.921, 6.14], [0.004, 5.765, 6.105], [-3.877, 5.767, 6.098], [-3.834, 9.623, 6.162], [-1.947, 5.794, 7.405], [1.913, 5.723, 7.484], [-5.737, 5.758, 7.544], [1.925, 1.98, 7.535], [-1.966, 3.848, 8.707], [-5.664, 7.728, 8.823], [-1.945, 7.626, 8.888], [1.912, 3.891, 8.969], [-7.537, 7.737, 10.223], [-3.656, 3.955, 10.321], [-3.835, 7.758, 10.319], [-0.275, 3.959, 10.32], [-1.394, 6.107, 10.837], [1.858, 3.878, 11.545], [-3.326, 9.698, 11.646], [-4.126, 5.783, 11.744], [-0.098, 1.977, 11.743], [-2.084, 3.895, 12.346], [0.38, 5.9, 12.386], [-5.598, 7.992, 12.42], [-1.714, 8.652, 13.441], [3.642, 3.837, 13.262], [1.557, 2.276, 13.566], [-3.584, 6.993, 13.701], [-1.307, 6.376, 14.142], [0.611, 4.32, 14.101], [-3.97, 9.286, 14.406], [-1.247, 2.459, 14.36], [-3.168, 4.452, 14.781], [-5.954, 7.354, 14.965], [-1.675, 8.779, 15.859], [3.113, 4.094, 15.571], [1.264, 2.092, 15.922], [-3.648, 6.9, 16.032], [0.81, 6.129, 16.208], [-1.061, 4.254, 16.251], [1.166, 3.953, 17.762], [-1.461, 6.549, 17.556], [-4.219, 9.317, 17.347], [-0.792, 1.969, 17.72], [-3.413, 4.622, 17.563], [-6.184, 7.355, 17.413], [1.431, 1.702, 19.192], [-1.169, 4.302, 19.107], [-3.882, 6.979, 18.84], [3.35, 3.626, 19.235], [0.758, 6.228, 19.144], [-1.98, 8.882, 18.765], [-0.863, 2.055, 20.713], [-3.583, 4.778, 20.297], [-5.888, 7.087, 20.488], [1.05, 3.945, 20.66], [-1.658, 6.696, 20.347], [-3.964, 9.019, 20.613]]}, "structure_relaxed_in_r2scan": {"lattice_angstrom": [[3.846, 3.846, 0.0], [-7.693, 7.693, 0.0], [-1.763, 4.512, 39.295]], "species": ["Pt", "Pt", "Pt", "Pt", "Pt", "Pt", "Zn", "Si", "Si", "Zn", "Zn", "Pt", "Si", "Pt", "Pt", "Pt", "Pt", "Pt", "Si", "Si", "Si", "Si", "Si", "Pt", "Pt", "Si", "Pt", "Si", "Si", "Si", "Si", "Si", "Si", "Si", "Si", "Si", "Si", "Si", "Si", "Si", "Si", "Si", "Si", "Si", "Si", "Si", "Si", "Si", "Si", "Si", "Si", "Si", "Si", "Si", "Si", "Si", "Si", "Si", "Si", "Si", "Si", "Si", "Si", "Si", "Si", "Si", "Si", "Si", "Si", "Si", "Si", "Si", "Si", "Si", "Si", "Si", "Si", "Si", "Si", "Si", "Si", "Si", "Si", "Si", "Si", "Si", "Si", "Si", "Si", "Si", "Si", "Pt", "Pt", "Pt", "Pt", "Pt", "Pt", "Si", "Pt", "Si", "Si", "Si", "Si", "Pt", "Pt", "Pt", "Zn", "Zn", "Zn", "Pt", "Pt", "Pt", "Pt", "Pt", "Pt", "Zn", "Zn", "Zn", "Pt", "Pt", "Pt", "Pt", "Pt", "Pt", "Pt", "Pt", "Pt", "Zn", "Zn", "Zn", "Pt", "Pt", "Pt"], "cartesian_positions_angstrom": [[-7.357, 7.655, -17.323], [0.062, 4.282, -17.108], [-5.344, 9.527, -17.278], [-4.5, 4.735, -17.165], [-2.624, 6.75, -17.074], [-1.922, 2.348, -16.995], [-5.179, 7.169, -16.134], [2.209, 3.925, -16.046], [-0.306, 6.487, -16.036], [-2.082, 4.538, -15.752], [0.307, 2.006, -15.706], [-3.144, 9.207, -15.474], [-2.955, 6.968, -14.729], [-4.253, 4.928, -14.344], [-1.868, 2.113, -14.149], [2.317, 2.517, -14.104], [-0.936, 6.16, -13.734], [-5.025, 7.517, -13.486], [-2.937, 9.729, -13.159], [-2.211, 4.232, -13.036], [0.221, 2.228, -12.994], [1.931, 4.254, -12.541], [-1.298, 8.115, -12.211], [-7.424, 7.839, -11.794], [-0.161, 4.175, -11.587], [-3.687, 7.834, -11.586], [-2.196, 6.008, -11.152], [0.052, 2.093, -10.326], [-3.81, 9.781, -10.258], [-3.979, 4.745, -10.219], [0.069, 6.166, -9.989], [1.957, 1.963, -8.928], [-1.906, 9.532, -8.884], [-1.793, 1.95, -8.843], [-1.864, 5.787, -8.74], [-5.734, 7.683, -7.578], [1.948, 3.848, -7.51], [-1.903, 3.832, -7.457], [-2.013, 7.705, -7.42], [0.034, -0.009, -6.16], [0.031, 3.859, -6.116], [-0.018, 7.686, -6.13], [-3.906, 7.699, -6.093], [0.0, 1.923, -4.76], [0.0, 5.77, -4.76], [-3.846, 5.77, -4.76], [-3.846, 9.616, -4.76], [-5.77, 5.77, -3.4], [1.923, 1.923, -3.4], [-1.923, 1.923, -3.4], [-1.923, 5.77, -3.4], [-5.77, 7.693, -2.04], [1.923, 3.846, -2.04], [-1.923, 3.846, -2.04], [-1.923, 7.693, -2.04], [0.0, 7.693, -0.68], [-3.846, 7.693, -0.68], [0.0, 0.0, -0.68], [0.0, 3.846, -0.68], [-3.846, 5.77, 0.68], [-3.846, 9.616, 0.68], [0.0, 1.923, 0.68], [0.0, 5.77, 0.68], [-1.923, 1.923, 2.04], [-1.923, 5.77, 2.04], [-1.923, 9.616, 2.04], [-5.77, 9.616, 2.04], [-1.923, 3.846, 3.4], [-1.923, 7.693, 3.4], [-5.77, 7.693, 3.4], [1.923, 3.846, 3.4], [0.0, 0.0, 4.76], [0.0, 3.846, 4.76], [-3.846, 3.846, 4.76], [-3.846, 7.693, 4.76], [0.002, 1.92, 6.13], [-0.004, 5.763, 6.106], [-3.867, 5.769, 6.104], [-3.842, 9.624, 6.157], [-1.938, 5.807, 7.43], [1.911, 5.714, 7.478], [-5.745, 5.764, 7.528], [1.91, 1.978, 7.526], [-1.956, 3.836, 8.697], [-5.691, 7.729, 8.804], [-1.946, 7.656, 8.908], [1.908, 3.883, 8.971], [-7.548, 7.739, 10.225], [-3.651, 3.964, 10.296], [-3.87, 7.768, 10.274], [-0.303, 3.947, 10.324], [-1.338, 6.111, 10.87], [1.813, 3.896, 11.522], [-3.382, 9.682, 11.633], [-4.125, 5.787, 11.714], [-0.088, 1.952, 11.758], [-2.079, 3.945, 12.366], [0.429, 5.919, 12.396], [-5.635, 7.959, 12.406], [-1.733, 8.644, 13.384], [3.603, 3.797, 13.272], [1.534, 2.256, 13.57], [-3.562, 6.966, 13.678], [-1.288, 6.403, 14.139], [0.642, 4.319, 14.093], [-4.005, 9.24, 14.402], [-1.212, 2.454, 14.384], [-3.139, 4.454, 14.784], [-5.949, 7.34, 14.958], [-1.658, 8.781, 15.812], [3.141, 4.061, 15.618], [1.268, 2.07, 15.941], [-3.627, 6.9, 16.021], [0.817, 6.148, 16.196], [-1.036, 4.287, 16.24], [1.152, 3.99, 17.769], [-1.451, 6.555, 17.581], [-4.181, 9.291, 17.315], [-0.804, 2.013, 17.706], [-3.403, 4.633, 17.547], [-6.158, 7.316, 17.412], [1.463, 1.719, 19.112], [-1.164, 4.323, 19.112], [-3.869, 6.993, 18.846], [3.363, 3.657, 19.206], [0.764, 6.244, 19.162], [-1.952, 8.875, 18.772], [-0.868, 2.062, 20.686], [-3.565, 4.768, 20.264], [-5.905, 7.107, 20.444], [1.055, 3.929, 20.608], [-1.658, 6.709, 20.37], [-3.963, 9.049, 20.596]]}}, {"contact_face": "(100)", "contact_strains_percent": [-1.3, -1.3], "area_angstrom2": 59.2, "formula": "Pt48Si75Zn12", "electron_barrier_eV": 0.62, "hole_barrier_eV": 0.5, "interface_energy_J_per_m2": -1.07, "rough_electron_barriers_at_the_semiconductors_upper_and_lower_faces_from_the_field_in_its_middle_eV": [0.77, 0.47], "depth_of_the_deepest_atom_whose_bonding_differs_from_the_bulks_angstrom": 4.0, "k_mesh": [4, 4, 1], "largest_force_eV_per_angstrom": 0.038, "relaxation_settled": true, "thickest_mixed_layer_angstrom": 3.0, "contact_atoms": 60, "contact_atoms_over_3.6_angstrom_from_the_semiconductors": 30, "structure_from_the_learned_potential": {"lattice_angstrom": [[7.693, 0.0, 0.0], [0.0, 7.693, 0.0], [0.42, -1.982, 39.984]], "species": ["Pt", "Pt", "Pt", "Pt", "Pt", "Pt", "Pt", "Pt", "Si", "Si", "Si", "Si", "Pt", "Si", "Pt", "Pt", "Si", "Si", "Pt", "Pt", "Si", "Si", "Si", "Si", "Si", "Si", "Si", "Si", "Si", "Si", "Si", "Si", "Si", "Si", "Si", "Si", "Si", "Si", "Si", "Si", "Si", "Si", "Si", "Si", "Si", "Si", "Si", "Si", "Si", "Si", "Si", "Si", "Si", "Si", "Si", "Si", "Si", "Si", "Si", "Si", "Si", "Si", "Si", "Si", "Si", "Si", "Si", "Si", "Si", "Si", "Si", "Si", "Si", "Si", "Si", "Si", "Si", "Si", "Si", "Si", "Si", "Si", "Si", "Pt", "Pt", "Si", "Pt", "Pt", "Si", "Si", "Pt", "Pt", "Pt", "Si", "Si", "Pt", "Pt", "Pt", "Pt", "Zn", "Zn", "Zn", "Zn", "Pt", "Pt", "Pt", "Pt", "Pt", "Pt", "Pt", "Pt", "Zn", "Zn", "Zn", "Zn", "Pt", "Pt", "Pt", "Pt", "Pt", "Pt", "Pt", "Pt", "Pt", "Pt", "Pt", "Pt", "Zn", "Zn", "Zn", "Zn", "Pt", "Pt", "Pt", "Pt"], "cartesian_positions_angstrom": [[7.692, 5.7, -15.396], [1.949, 7.581, -15.304], [5.74, 7.582, -15.31], [7.692, 1.79, -15.285], [3.843, 1.838, -15.275], [5.808, 3.756, -15.221], [1.88, 3.757, -15.211], [3.844, 5.618, -14.952], [5.774, 1.779, -13.839], [1.92, 1.779, -13.834], [5.898, 5.8, -13.791], [1.794, 5.802, -13.784], [7.693, 4.62, -12.675], [3.848, 4.584, -12.619], [7.693, 1.814, -12.441], [3.85, 2.083, -12.432], [7.693, 7.313, -11.739], [3.847, 7.569, -11.682], [5.64, 6.061, -11.376], [2.051, 6.063, -11.37], [7.697, 4.802, -10.223], [7.694, 2.398, -10.17], [3.848, 2.499, -10.108], [3.849, 4.906, -9.983], [5.83, 5.71, -8.874], [1.871, 5.71, -8.87], [1.915, 1.974, -8.858], [5.78, 1.976, -8.857], [5.784, 7.687, -7.557], [1.914, 7.687, -7.557], [5.782, 3.829, -7.423], [1.917, 3.827, -7.423], [3.849, 3.856, -6.092], [3.848, -0.012, -6.168], [0.003, 3.851, -6.08], [0.002, -0.001, -6.152], [3.846, 5.77, -4.76], [3.846, 1.923, -4.76], [0.0, 5.77, -4.76], [0.0, 1.923, -4.76], [5.77, 1.923, -3.4], [5.77, 5.77, -3.4], [1.923, 1.923, -3.4], [1.923, 5.77, -3.4], [5.77, 3.846, -2.04], [5.77, 7.693, -2.04], [1.923, 3.846, -2.04], [1.923, 7.693, -2.04], [0.0, 0.0, -0.68], [0.0, 3.846, -0.68], [3.846, 0.0, -0.68], [3.846, 3.846, -0.68], [0.0, 1.923, 0.68], [0.0, 5.77, 0.68], [3.846, 1.923, 0.68], [3.846, 5.77, 0.68], [1.923, 5.77, 2.04], [1.923, 1.923, 2.04], [5.77, 5.77, 2.04], [5.77, 1.923, 2.04], [1.923, 7.693, 3.4], [1.923, 3.846, 3.4], [5.77, 7.693, 3.4], [5.77, 3.846, 3.4], [3.846, 3.846, 4.76], [3.846, 0.0, 4.76], [0.0, 3.846, 4.76], [0.0, 0.0, 4.76], [3.828, 5.753, 6.201], [3.856, 1.93, 6.086], [7.684, 5.776, 6.115], [7.704, 1.919, 6.104], [1.947, 1.925, 7.422], [5.772, 1.925, 7.434], [1.849, 5.738, 7.536], [5.827, 5.753, 7.564], [1.85, 0.039, 8.794], [1.723, 3.758, 8.871], [5.693, 0.061, 8.89], [5.882, 3.762, 8.926], [3.783, 4.04, 9.992], [7.667, 0.527, 10.145], [3.728, 7.655, 10.195], [6.643, 5.766, 10.229], [7.695, 3.102, 10.38], [4.334, 2.072, 11.236], [4.081, 5.776, 11.572], [2.301, 3.591, 12.055], [7.506, 4.686, 12.232], [0.798, 1.786, 12.285], [0.081, 7.222, 12.351], [2.863, 0.618, 12.485], [6.164, 2.411, 12.677], [2.188, 5.968, 12.959], [4.342, 3.823, 13.27], [0.404, 5.497, 14.486], [4.191, 5.758, 14.538], [0.371, 1.633, 14.603], [4.292, 1.819, 14.636], [6.165, 7.514, 14.663], [2.231, 3.574, 14.84], [6.284, 3.673, 14.942], [2.337, 7.619, 14.947], [6.188, 1.734, 16.729], [6.181, 5.636, 16.614], [2.347, 1.764, 16.712], [2.33, 5.607, 16.677], [0.403, 7.503, 16.698], [0.426, 3.673, 16.688], [4.28, 7.539, 16.7], [4.264, 3.712, 16.697], [6.184, 7.52, 18.673], [6.189, 3.689, 18.648], [2.348, 7.525, 18.654], [2.343, 3.684, 18.667], [0.417, 1.761, 18.687], [0.406, 5.586, 18.658], [4.268, 1.776, 18.697], [4.272, 5.604, 18.665], [6.182, 1.758, 20.674], [6.184, 5.6, 20.634], [2.349, 1.757, 20.661], [2.345, 5.601, 20.628], [0.419, 7.52, 20.618], [0.419, 3.672, 20.655], [4.265, 7.53, 20.659], [4.266, 3.684, 20.662], [6.164, 7.539, 22.583], [6.179, 3.68, 22.592], [2.368, 7.538, 22.583], [2.352, 3.68, 22.59], [0.423, 1.711, 22.639], [0.421, 5.636, 22.604], [4.26, 1.815, 22.718], [4.262, 5.573, 22.664]]}, "structure_relaxed_in_r2scan": {"lattice_angstrom": [[7.693, 0.0, 0.0], [0.0, 7.693, 0.0], [0.404, -2.018, 39.953]], "species": ["Pt", "Pt", "Pt", "Pt", "Pt", "Pt", "Pt", "Pt", "Si", "Si", "Si", "Si", "Pt", "Si", "Pt", "Pt", "Si", "Si", "Pt", "Pt", "Si", "Si", "Si", "Si", "Si", "Si", "Si", "Si", "Si", "Si", "Si", "Si", "Si", "Si", "Si", "Si", "Si", "Si", "Si", "Si", "Si", "Si", "Si", "Si", "Si", "Si", "Si", "Si", "Si", "Si", "Si", "Si", "Si", "Si", "Si", "Si", "Si", "Si", "Si", "Si", "Si", "Si", "Si", "Si", "Si", "Si", "Si", "Si", "Si", "Si", "Si", "Si", "Si", "Si", "Si", "Si", "Si", "Si", "Si", "Si", "Si", "Si", "Si", "Pt", "Pt", "Si", "Pt", "Pt", "Si", "Si", "Pt", "Pt", "Pt", "Si", "Si", "Pt", "Pt", "Pt", "Pt", "Zn", "Zn", "Zn", "Zn", "Pt", "Pt", "Pt", "Pt", "Pt", "Pt", "Pt", "Pt", "Zn", "Zn", "Zn", "Zn", "Pt", "Pt", "Pt", "Pt", "Pt", "Pt", "Pt", "Pt", "Pt", "Pt", "Pt", "Pt", "Zn", "Zn", "Zn", "Zn", "Pt", "Pt", "Pt", "Pt"], "cartesian_positions_angstrom": [[7.69, 5.745, -15.448], [1.947, 7.631, -15.288], [5.738, 7.63, -15.285], [7.69, 1.844, -15.31], [3.842, 1.888, -15.302], [5.808, 3.793, -15.116], [1.876, 3.792, -15.094], [3.843, 5.668, -14.925], [5.76, 1.782, -13.819], [1.926, 1.776, -13.813], [5.904, 5.859, -13.781], [1.782, 5.864, -13.78], [7.69, 4.602, -12.803], [3.842, 4.586, -12.608], [7.688, 1.833, -12.446], [3.844, 2.1, -12.429], [7.69, 7.435, -11.545], [3.845, 7.58, -11.691], [5.669, 6.08, -11.383], [2.019, 6.082, -11.384], [7.692, 4.722, -10.347], [7.692, 2.369, -10.133], [3.845, 2.535, -10.109], [3.846, 4.948, -10.007], [5.864, 5.696, -8.888], [1.83, 5.697, -8.888], [1.926, 1.94, -8.852], [5.765, 1.94, -8.852], [5.783, 7.662, -7.549], [1.91, 7.662, -7.549], [5.779, 3.815, -7.443], [1.912, 3.815, -7.443], [3.846, 3.856, -6.106], [3.846, -0.022, -6.165], [-0.001, 3.849, -6.094], [0.0, 0.001, -6.147], [3.846, 5.77, -4.76], [3.846, 1.923, -4.76], [0.0, 5.77, -4.76], [0.0, 1.923, -4.76], [5.77, 1.923, -3.4], [5.77, 5.77, -3.4], [1.923, 1.923, -3.4], [1.923, 5.77, -3.4], [5.77, 3.846, -2.04], [5.77, 7.693, -2.04], [1.923, 3.846, -2.04], [1.923, 7.693, -2.04], [0.0, 0.0, -0.68], [0.0, 3.846, -0.68], [3.846, 0.0, -0.68], [3.846, 3.846, -0.68], [0.0, 1.923, 0.68], [0.0, 5.77, 0.68], [3.846, 1.923, 0.68], [3.846, 5.77, 0.68], [1.923, 5.77, 2.04], [1.923, 1.923, 2.04], [5.77, 5.77, 2.04], [5.77, 1.923, 2.04], [1.923, 7.693, 3.4], [1.923, 3.846, 3.4], [5.77, 7.693, 3.4], [5.77, 3.846, 3.4], [3.846, 3.846, 4.76], [3.846, 0.0, 4.76], [0.0, 3.846, 4.76], [0.0, 0.0, 4.76], [3.836, 5.752, 6.206], [3.875, 1.929, 6.08], [7.694, 5.776, 6.117], [7.715, 1.92, 6.109], [1.973, 1.918, 7.416], [5.78, 1.929, 7.442], [1.855, 5.718, 7.542], [5.844, 5.746, 7.565], [1.906, 0.03, 8.785], [1.74, 3.745, 8.87], [5.759, 0.059, 8.898], [5.905, 3.762, 8.926], [3.796, 4.002, 9.981], [7.745, 0.531, 10.147], [3.79, 7.628, 10.177], [6.622, 5.736, 10.27], [7.721, 3.085, 10.401], [4.416, 2.05, 11.235], [4.072, 5.745, 11.566], [2.293, 3.579, 12.055], [7.483, 4.647, 12.264], [0.856, 1.746, 12.344], [0.164, 7.179, 12.299], [2.987, 0.567, 12.503], [6.202, 2.451, 12.726], [2.191, 5.908, 12.972], [4.35, 3.847, 13.243], [0.368, 5.516, 14.473], [4.141, 5.764, 14.538], [0.32, 1.641, 14.633], [4.238, 1.878, 14.64], [6.11, 7.528, 14.613], [2.197, 3.594, 14.868], [6.228, 3.697, 15.0], [2.294, 7.649, 14.959], [6.156, 1.747, 16.757], [6.148, 5.672, 16.624], [2.31, 1.783, 16.751], [2.292, 5.625, 16.69], [0.362, 7.516, 16.696], [0.391, 3.691, 16.711], [4.249, 7.563, 16.687], [4.227, 3.733, 16.727], [6.159, 7.537, 18.696], [6.154, 3.699, 18.676], [2.313, 7.53, 18.672], [2.316, 3.705, 18.697], [0.391, 1.774, 18.696], [0.373, 5.595, 18.661], [4.233, 1.781, 18.708], [4.239, 5.628, 18.665], [6.156, 1.765, 20.673], [6.157, 5.611, 20.629], [2.326, 1.761, 20.666], [2.325, 5.614, 20.631], [0.394, 7.532, 20.623], [0.396, 3.681, 20.666], [4.243, 7.54, 20.666], [4.242, 3.691, 20.656], [6.137, 7.553, 22.572], [6.156, 3.675, 22.573], [2.355, 7.549, 22.57], [2.334, 3.679, 22.572], [0.405, 1.707, 22.636], [0.397, 5.655, 22.582], [4.239, 1.837, 22.744], [4.249, 5.564, 22.661]]}}], "notes_on_the_results": {"notes": ["in all of its cells the two crystals have mixed, so the interface isn't abrupt: the barrier there is that of the mixed layer found, and not of the contact's own crystal and face, and the interface energy includes the heat of that reaction, as far as this thin cell and short search let it go", "the search could add or remove atoms at the chemical potentials given, as if from a reservoir, and the interface energy includes what that gained; had the two crystals been their only source, with pure elements left over, the same cells would give −1.07 J/m², or less if those elements reacted in turn"]}, "run_times": ["structure search with the learned potential PET-MAD, 3 runs (133 to 172 atoms): 576 to 1,060 s each on 16 vCPUs (AMD EPYC, Intel Xeon).", "r²SCAN relaxation in our DFT code, 3 runs (133 to 172 atoms): 151 to 400 s each on 16 vCPUs (AMD EPYC, Intel Xeon).", "r²SCAN single point in our DFT code (172 atoms): 1,145 s on 16 vCPUs (AMD EPYC).", "r²SCAN single point in our DFT code, 2 runs (133 to 135 atoms): 227 to 244 s each on 16 vCPUs (AMD EPYC, Intel Xeon)."]}